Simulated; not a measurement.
{"formula": "Sc2Ir5Ge", "space_group": "Pbam", "property": "relaxed structure and formation energy", "method": {"name": "r²SCAN", "program": "our DFT code", "known_error": "On alloys and other crystals with few anions or none in our tests, it missed measured formation enthalpies by 0.05 eV per atom and volumes by 1.5% on average. Its competing phases and elements may have used any of our builds. Put on one zero, their energies agreed within 0.13 meV per atom in nine of ten, but about one magnetic run in fifty ended in another state."}, "notes": ["A learned potential took the relaxation's first steps, and DFT finished it. No distortion of lower symmetry was looked for, except any that an order of spins or orbitals brings, so the crystal may be unstable against one.", "The values with spin–orbit coupling rest on a further run, with no atom moved. All the others leave it out. In our tests on six compounds, our DFT code and VASP differed by 0.01 eV per atom on average in the coupling's effect on the formation energy.", "The hull is built from a list of measured and predicted phases of these elements, in the same method. Most of those were relaxed by a learned potential and then loosely by DFT, which in a few left the potential's cell as it was.", "In our tests the cohesive energies of 22 transition metals missed by 0.4 eV per atom on average, and a compound carries its elements' errors in proportion.", "The states at the Fermi level are averaged over about 0.1 eV.", "A label such as Ir1 counts that element's sites, in the structure's order.", "The formation energy is relative to hcp Sc (ferromagnetic in r²SCAN, unlike the real metal; the moments lower that metal by about 40 meV per Sc atom), fcc Ir and diamond Ge.", "Our list of phases has no other structure of this formula, so none was compared."], "structure": {"cell": {"a": 5.474, "b": 10.911, "c": 4.029}, "sites": [["Sc", "4g", 0.1933, 0.1384, 0], ["Ir", "2b", 0, 0, 0.5], ["Ir", "4g", 0.1941, 0.3897, 0], ["Ir", "4h", 0.0559, 0.7545, 0.5], ["Ge", "2d", 0, 0.5, 0.5]], "relaxed_in": "r²SCAN", "before_relaxation": {"source": "a guess, made by putting other elements into another crystal's structure, and relaxing or resizing it with learned potentials", "space_group": "Pbam", "cell": {"a": 5.517, "b": 10.93, "c": 4.012}, "sites": [["Sc", "4g", 0.1987, 0.136, 0], ["Ir", "2b", 0, 0, 0.5], ["Ir", "4g", 0.2019, 0.3847, 0], ["Ir", "4h", 0.0518, 0.7526, 0.5], ["Ge", "2d", 0, 0.5, 0.5]]}}, "values": {"formation_energy_eV_per_atom": -0.771, "energy_above_hull_meV_per_atom": 0, "cohesive_energy_eV_per_atom": 6.72, "band_gap_eV": 0.0, "states_at_fermi_level_per_eV_per_atom": 0.25, "unenhanced_sommerfeld_coefficient_mJ_per_K2_per_mol_of_atoms": 0.59, "density_g_per_cm3": 15.51, "volume_Å3_per_atom": 15.04, "magnetic_order": "none", "formation_energy_with_spin_orbit_eV_per_atom": -0.749, "band_gap_with_spin_orbit_eV": 0.0, "states_at_fermi_level_with_spin_orbit_per_eV_per_atom": 0.29, "dimensions_of_bonding": 3, "is_polar": false, "nearest_neighbours_Å": {"Ir–Ge": 2.58, "Ir–Ir": 2.7, "Sc–Ir": 2.7}, "neighbours": {"Sc": "10 Ir at 2.70 to 2.78 Å and 2 Ge at 3.03 Å [cuboctahedron]", "Ir1": "6 Ir (2 at 2.70 and 4 at 2.88 Å), 4 Sc at 2.73 Å and 2 Ge at 2.74 Å [cuboctahedron]", "Ir2": "2 Ge at 2.58 Å, 4 Sc at 2.74 to 2.78 Å and 6 Ir (2 at 2.85, 2 at 2.88 and 2 at 2.90 Å)", "Ir3": "7 Ir at 2.70 to 2.90 Å, 4 Sc (2 at 2.70 and 2 at 2.75 Å) and 1 Ge at 2.79 Å [cuboctahedron]", "Ge": "8 Ir (4 at 2.58, 2 at 2.74 and 2 at 2.79 Å) and 4 Sc at 3.03 Å [cuboctahedron]"}, "shortest_distances_of_other_pairs_Å": {"Sc–Sc": 3.66}, "lowest_mixture_of_other_formulas": [{"formula": "ScIr2", "space_group": "P6_3/mmc", "share_of_atoms": 0.412, "formation_energy_eV_per_atom": -0.848, "structure_is_from": "OQMD"}, {"formula": "Sc4Ir7Ge6", "space_group": "Im-3m", "share_of_atoms": 0.354, "formation_energy_eV_per_atom": -0.927, "structure_is_from": "the Materials Project"}, {"formula": "ScIr7", "space_group": "Fm-3m", "share_of_atoms": 0.233, "formation_energy_eV_per_atom": -0.389, "structure_is_from": "Alexandria"}], "energy_above_that_mixture_meV_per_atom": -2}, "notes_on_the_results": {"notes": ["The ScIr₂ in the mixture lies 37 meV per atom below a measured form, which is in space group Fd-3m (COD 2310175).", "The relaxed crystal is itself among the listed phases, one built by analogy with a form of Sc₂Rh₅Ge.", "No lower state came from starting with parallel spins.", "Its electrons could fill whole bands, but these overlap the next by at least 1.55 eV."]}, "run_times": {"relaxation_and_ground_state": ["The learned potential PET-MAD, first guess at the structure, which DFT may not use (16 atoms): 12 s on 4 vCPUs (AMD EPYC).", "Our DFT code, r²SCAN single point, 2 runs (16 atoms): 18 s (140 k-points, light settings) and 22 s (40 k-points, spin-polarised) on 4 vCPUs (Intel Xeon).", "Our DFT code, r²SCAN single point, 3 runs (16 atoms): from 10 s (140 k-points, spin-polarised, light settings) to 14 s (378 k-points) on 16 vCPUs (AMD EPYC), summing to 36 s.", "Our DFT code, r²SCAN relaxation (16 atoms, 180 k-points, 6 steps): 25 s on 16 vCPUs (AMD EPYC).", "Our DFT code, r²SCAN single point with band energies (16 atoms, 180 k-points, bands at 183 k-points): 18 s on 16 vCPUs (AMD EPYC).", "Our DFT code, r²SCAN single point with density of states (16 atoms, 108 k-points, 864-point k-mesh for the density of states): 16 s on 16 vCPUs (AMD EPYC).", "Our DFT code, r²SCAN+SOC single point with density of states (16 atoms, 108 k-points, 864-point k-mesh for the density of states): 70 s on 16 vCPUs (AMD EPYC).", "Together these used 47 vCPU-minutes."]}}